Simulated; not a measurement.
{"formula": "WMo2Se2S4", "space_group": "P3m1", "property": "effective masses", "method": {"name": "r²SCAN+rVV10 without spin–orbit coupling or phonons, as the bare bands' conductivity masses, averaged over each edge's carriers at 300 K", "program": "The DFT code and BoltzTraP2 26.3.1", "known_error": "In our tests against HSE06 with spin–orbit coupling, r²SCAN's mean masses were 8% off for the electrons of 12 semiconductors and 13% off for the holes of nine, which were mostly too light."}, "notes": ["A carrier's mass is the harmonic mean over directions.", "The distance to the next band is the least at one k-point, among the states within 0.1 eV of the edge.", "Spin–orbit coupling on its heavy atoms can change the masses markedly.", "Values are capped at 50 mₑ. A heavier mass is only rough, and the interpolation's noise can make it far too light.", "The remaining notes are on the crystal's structure and ground state.", "With spin–orbit coupling a gap in r²SCAN+rVV10 is usually too narrow, so it needn't be nearer the real one than the gap without."], "caution": "The crystal's structure or ground state is in some doubt; see the notes after the results.", "values": {"electron_mass_mₑ": 0.66, "electron_masses_by_direction_mₑ": {"in the ab plane": 0.44, "along c": "over 50"}, "electron_density_of_states_mass_mₑ": 2.0, "effective_density_of_conduction_states_at_300_K_per_cm3": 7.2e+19, "conduction_bottom_at": "K", "distance_to_the_next_conduction_band_eV": 0.02, "hole_mass_mₑ": 0.79, "hole_masses_by_direction_mₑ": {"in the ab plane": 0.53, "along c": "over 50"}, "hole_density_of_states_mass_mₑ": 1.7, "effective_density_of_valence_states_at_300_K_per_cm3": 5.5e+19, "valence_top_at": "H", "distance_to_the_next_valence_band_eV": 0.28}, "structure": {"cell": {"a": 3.214, "c": 19.592}, "sites": [["W", "1a", 0, 0, 0], ["Mo", "1a", 0, 0, 0.3573], ["Mo", "1b", "1/3", "2/3", 0.6729], ["Se", "1b", "1/3", "2/3", 0.0866], ["Se", "1b", "1/3", "2/3", 0.9134], ["S", "1a", 0, 0, 0.5942], ["S", "1a", 0, 0, 0.7517], ["S", "1b", "1/3", "2/3", 0.2786], ["S", "1b", "1/3", "2/3", 0.436]], "relaxed_in": "r²SCAN+rVV10", "starting_structure": "a calculated one from the Alexandria database"}, "ground_state": {"method": "r²SCAN+rVV10", "program": "dft", "energy_above_hull_meV_per_atom": 41, "magnetic_order": "none"}, "notes_on_the_results": {"notes": ["The conduction band comes within 0.02 eV of its bottom at H too.", "Electrons, whose edge lies at K: 0.44 mₑ in the ab plane and over 28000 along c, with a harmonic mean of 0.66. Their band comes within 0.02 eV of that edge at H, where the gap counts as direct. Their density-of-states mass, with all bands and valleys, is 2.02 mₑ. At the edge's own wavevector, the next band lies 0.02 eV higher. Among the states within 0.1 eV of the edge, that vertical distance is no smaller.", "Holes, whose edge lies at H: 0.53 mₑ in the ab plane and over 62 along c, with a harmonic mean of 0.79. Their density-of-states mass, with all bands and valleys, is 1.68 mₑ. At the edge's own wavevector, the next band lies 0.91 eV lower. Among the states within 0.1 eV of the edge, that vertical distance falls to about 0.28 eV.", "The remaining notes are on the crystal's structure and ground state.", "Another structure of this formula, one from the Materials Project in space group P3m1 too but with its atoms arranged differently, lies 6 meV per atom below the crystal.", "At its size, the gap in r²SCAN+rVV10 is typically 20 to 40% too narrow, by our tests, and can be under half the real one."]}, "run_times": {"this_property": ["r²SCAN+rVV10 single point with band energies, 2 runs (9 atoms, 200 k-points): 11 s (bands at 1 k-point) and 17 s (bands at 48 k-points) on 4 vCPUs (AMD EPYC).", "r²SCAN+rVV10 single point with band energies, 4 runs (9 atoms, 200 k-points): from 11 s (bands at 147 k-points) to 19 s (bands at 320 k-points) on 16 vCPUs (AMD EPYC), summing to 56 s.", "BoltzTraP2, band interpolation and Boltzmann transport (9 atoms, 4 bands, 269 irreducible k-points): 5 s on 4 vCPUs (AMD EPYC).", "Together these used 17 vCPU-minutes."]}}